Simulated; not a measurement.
{"subject": "2H-WSe₂ with F on 6.25% of the Se sites (2.0×10²¹ cm⁻³)", "series": ["Dopants on 6.25% of the Se sites of 2H-WSe₂ (2.0×10²¹ cm⁻³)", "F on Se in 2H-WSe₂"], "host": {"name": "2H-WSe₂", "space_group": "P6_3/mmc", "conventional_vectors_ang": {"a": [3.3, 0.0, 0.0], "b": [-1.65, 2.858, 0.0], "c": [0.0, 0.0, 13.151]}, "about": "Its lattice was relaxed beforehand in our DFT code, with r²SCAN+rVV10. It's the bulk layered crystal, and not a monolayer. Where the cell has several layers, only one holds a dopant.", "conduction_edge_at": "0.54 of the way from Γ to K", "valence_edge_at": "Γ"}, "cell": {"about": "One neutral dopant in a periodic cell with the undoped lattice, so the dopants form an ordered array, all of them substitutional, with no pairs, clusters or compensating defects. It doesn't show whether so much can be dissolved, or how much of it would be active in a real sample. In particular, one neutral dopant can't form a negative DX centre by taking another's electron.", "formula": "W8Se15F", "nearest_dopants_apart_ang": 6.6, "vectors_ang": [[6.6, 0.0, 0.0], [3.3, 5.716, 0.0], [0.0, 0.0, 13.151]]}, "structure": {"method": "r²SCAN+rVV10 in VASP 6.6.1 (our patched build), on a k-mesh of 4×4×4, shifted off Γ, with our own optimiser. PBEsol first relaxed 6 starts with no symmetry in a cell of 72 atoms: the dopant on its site, with its neighbours moved out or in, with a bond broken in either of two ways, and shaken. r²SCAN+rVV10 then relaxed the lowest few there, each with the symmetry that it nearly had, and the best once more with no symmetry and a bond stretched. The lowest, and up to three others that might be lower at this concentration, were then relaxed in this cell. A form with less symmetry is taken only if it's lower by about 0.03 eV. In r²SCAN+rVV10, a dopant whose valence differs from the replaced atom's began with a moment, and unless one is given lost it, or was lower without it. A hybrid's own relaxation, which wasn't run, might trap a carrier that this leaves free.", "site": "Se site, beside 3 W", "point_group": "m", "keeps_the_site's_symmetry": false, "dopant's_move_ang": 0.48, "bonds_ang": ["W 2.169", "W 2.169", "W 2.797"], "moment_bohr_magnetons": 1.0, "the_replaced_atom's_bonds_ang": ["W 2.533", "W 2.533", "W 2.533"], "atoms_near_the_dopant_ang": ["F 0.000 0.000 0.000", "W -1.304 -1.104 1.337", "W 0.305 1.681 1.337", "W 2.069 -1.194 1.456", "Se 0.374 -0.216 3.002", "Se -3.014 -0.192 -0.304", "Se -1.341 2.706 -0.304"], "other_forms": [{"energy_over_it_eV": 0.24, "site": "Se site, beside 3 W", "point_group": "3m", "keeps_the_site's_symmetry": true, "dopant's_move_ang": 0.32, "bonds_ang": ["W 2.317", "W 2.317", "W 2.317"], "moment_bohr_magnetons": 1.0}], "notes": ["Another site or form lies close, and the other methods might prefer it."]}, "lattice_strain": {"method": "r²SCAN+rVV10 in VASP 6.6.1 (our patched build): the doped cell's stress, less the undoped cell's and corrected for the plane waves' cutoff and the forces left on its atoms, over the host's stiffness. This is the strain that would free the cell, to first order, averaged over the dopant's orientations. It includes the free carriers' own effect. The bands below are at the undoped lattice, and the gap's further change is the undoped host's under this strain, in r²SCAN+rVV10.", "known_error": "Against measured lattices, for 17 dopants in Si, Ge, diamond, GaAs, GaSb and two oxides, the median error in the strain over the dopants' density was 0.25 Å³, or 9%, with every sign right, which passed our check. In those oxides, Nb's in SrTiO₃ was 1% too large, and Sn's in In₂O₃ 37% too small. It has no layered host.", "mean_linear_strain_percent": -0.355, "by_axis_percent": {"across c": -0.449, "along c": -0.167}, "linear_strain_over_the_dopants'_density_ang3": -1.76, "gap's_further_change_eV": -0.004}, "bands": {"method": "Each method is a self-consistent run in VASP 6.6.1 (our patched build) on the structure above, with a Gaussian smearing of 0.08 eV and no spin–orbit coupling. Our own script unfolds its orbitals by projecting them on the host's Bloch states. A doped cell's band edge is where most of the weight of the host's edge state has gone, so the dopant's own states may lie in the gap beyond it. Where the dopant splits degenerate states, an edge or valley is the mean of those that fold onto one k-point of the cell. Changes are from the same cell with no dopant, and an edge's own shift is against the mean potential at the cores of the host's atoms beyond the dopant's neighbours. A share on an atom is that of the weight within all the atoms' spheres. Carriers count as free where over half of their orbital (or 35%, if that gives a whole number of them) lies on the host's few states nearest the edge, or nearly all on its nearest dozen, and the edge itself holds some. Two filled orbitals that share one such state evenly count as one. The plane waves reach 430 eV, with the PAW files F, Se_GW and W_sv. Levels are from the doped cell's valence edge, and their ranges are over the k-points that were run. The dopant's own are the states with over a quarter of their weight on it, within the energies that were looked at.", "known_error": "Which of a dopant's carriers are bound, and its own levels, weren't checked against measurements, and one dopant in a cell can't be a mixture of charge states. Mo on 6.25% of In₂O₃'s In sites has no free electrons here in HSE06, though measured Mo-doped films have 2 to 5×10²⁰ cm⁻³. In our tests on F in ZnO and Al in Si, a cutoff of 620 eV with finer grids moved the meta-GGAs' change of gap, Fermi level and mass by at most 1%. For Al in 54 atoms of Si, a finer k-mesh moved HSE06's by 3%, 1% and under 1%. The array's shape matters. For 147 dopants in two shapes of cell, scaled to one concentration, r²SCAN's change of gap differed by a median of 0.012 eV (28% of it), and for one in ten by over 0.04 eV, or more than its own size. ", "HSE06, a screened hybrid": {"k_mesh": "3×3×3, through Γ", "spin": "It was started with a moment, and the array's moments are all parallel. An edge's level is the two spins' mean.", "outcome": "It gives no free carriers.", "moment_bohr_magnetons": {"cell": 1.0, "in_the_dopant's_sphere": 0.04, "in_its_neighbours'": 0.84}, "undoped_gap_eV": 1.496, "gap_change_eV": 0.07, "conduction_edge": {"shift_eV": 0.03, "weight_kept_percent": 66, "on_the_dopant_percent": 1.9, "split_in_the_majority_spin_between": [{"shift_eV": -0.03, "weight_percent": 45}, {"shift_eV": 0.011, "weight_percent": 8}, {"shift_eV": 0.163, "weight_percent": 21}, {"shift_eV": 0.281, "weight_percent": 13}], "minority_spin_over_majority_eV": -0.008}, "valence_edge": {"shift_eV": -0.04, "weight_kept_percent": 95, "on_the_dopant_percent": 0.5, "minority_spin_over_majority_eV": 0.053}, "gap_between_the_cell's_filled_and_empty_bands_at_the_k_points_run_eV": 1.088, "next_valleys": [{"band": "conduction", "at": "0.25 of the way from K to H", "from_the_edge_when_undoped_eV": 0.26, "change_eV": -0.006}, {"band": "valence", "at": "K", "from_the_edge_when_undoped_eV": 0.192, "change_eV": 0.002}], "impurity_bands_in_the_gap": [{"spin": "majority", "mean_eV": 0.11, "range_eV": [-0.01, 0.28], "filled_percent": 100, "on_the_dopant_percent": 5, "on_its_neighbours_percent": 73, "can_hold_electrons": 1}], "energies_looked_at_eV": [-1.1, 3.1], "notes": ["The cell's own gap is narrower than that between these edges, since other states lie between them."]}, "r²SCAN, a meta-GGA": {"k_mesh": "6×6×6, shifted off Γ", "spin": "It was started with a moment, and the array's moments are all parallel. An edge's level is the two spins' mean.", "outcome": "It gives no free carriers.", "moment_bohr_magnetons": {"cell": 1.0, "in_the_dopant's_sphere": 0.04, "in_its_neighbours'": 0.81}, "undoped_gap_eV": 1.136, "gap_change_eV": 0.044, "conduction_edge": {"shift_eV": 0.014, "weight_kept_percent": 67, "on_the_dopant_percent": 2.4, "split_in_the_majority_spin_between": [{"shift_eV": -0.972, "weight_percent": 7}, {"shift_eV": -0.048, "weight_percent": 48}, {"shift_eV": 0.159, "weight_percent": 18}, {"shift_eV": 0.269, "weight_percent": 13}], "minority_spin_over_majority_eV": -0.01}, "valence_edge": {"shift_eV": -0.03, "weight_kept_percent": 95, "on_the_dopant_percent": 0.6, "minority_spin_over_majority_eV": 0.045}, "gap_between_the_cell's_filled_and_empty_bands_at_the_k_points_run_eV": 0.551, "next_valleys": [{"band": "conduction", "at": "0.25 of the way from K to H", "from_the_edge_when_undoped_eV": 0.255, "change_eV": 0.005}, {"band": "valence", "at": "K", "from_the_edge_when_undoped_eV": 0.224, "change_eV": -0.002}], "impurity_bands_in_the_gap": [{"spin": "majority", "mean_eV": 0.29, "range_eV": [0.13, 0.43], "filled_percent": 100, "on_the_dopant_percent": 6, "on_its_neighbours_percent": 75, "can_hold_electrons": 1}], "energies_looked_at_eV": [-1.1, 2.6], "notes": ["The cell's own gap is narrower than that between these edges, since other states lie between them."]}, "TASK, a meta-GGA made for band gaps": {"k_mesh": "6×6×6, shifted off Γ", "spin": "It was started with a moment, and the array's moments are all parallel. An edge's level is the two spins' mean.", "outcome": "It gives no free carriers.", "moment_bohr_magnetons": {"cell": 1.0, "in_the_dopant's_sphere": 0.04, "in_its_neighbours'": 0.95}, "undoped_gap_eV": 1.395, "gap_change_eV": 0.08, "conduction_edge": {"shift_eV": 0.046, "weight_kept_percent": 72, "on_the_dopant_percent": 1.5, "split_in_the_majority_spin_between": [{"shift_eV": -0.125, "weight_percent": 14}, {"shift_eV": -0.023, "weight_percent": 31}, {"shift_eV": 0.067, "weight_percent": 21}, {"shift_eV": 0.217, "weight_percent": 19}], "minority_spin_over_majority_eV": -0.046}, "valence_edge": {"shift_eV": -0.034, "weight_kept_percent": 94, "on_the_dopant_percent": 0.6, "minority_spin_over_majority_eV": 0.065}, "gap_between_the_cell's_filled_and_empty_bands_at_the_k_points_run_eV": 0.813, "next_valleys": [{"band": "conduction", "at": "0.25 of the way from K to H", "from_the_edge_when_undoped_eV": 0.097, "change_eV": -0.065}, {"band": "valence", "at": "K", "from_the_edge_when_undoped_eV": 0.222, "change_eV": 0.004}], "impurity_bands_in_the_gap": [{"spin": "majority", "mean_eV": 0.28, "range_eV": [0.12, 0.41], "filled_percent": 100, "on_the_dopant_percent": 6, "on_its_neighbours_percent": 75, "can_hold_electrons": 1}], "energies_looked_at_eV": [-1.2, 2.8], "notes": ["The cell's own gap is narrower than that between these edges, since other states lie between them."]}, "LAK, a meta-GGA made for gaps and bonding": {"k_mesh": "6×6×6, shifted off Γ", "spin": "It was started with a moment, and the array's moments are all parallel. An edge's level is the two spins' mean.", "outcome": "It gives no free carriers.", "moment_bohr_magnetons": {"cell": 1.0, "in_the_dopant's_sphere": 0.05, "in_its_neighbours'": 0.9}, "undoped_gap_eV": 1.201, "gap_change_eV": 0.052, "conduction_edge": {"shift_eV": 0.014, "weight_kept_percent": 64, "on_the_dopant_percent": 2.1, "split_in_the_majority_spin_between": [{"shift_eV": -0.072, "weight_percent": 45}, {"shift_eV": 0.14, "weight_percent": 22}, {"shift_eV": 0.279, "weight_percent": 15}], "minority_spin_over_majority_eV": 0.001}, "valence_edge": {"shift_eV": -0.038, "weight_kept_percent": 95, "on_the_dopant_percent": 0.6, "minority_spin_over_majority_eV": 0.053}, "gap_between_the_cell's_filled_and_empty_bands_at_the_k_points_run_eV": 0.815, "next_valleys": [{"band": "conduction", "at": "0.25 of the way from K to H", "from_the_edge_when_undoped_eV": 0.263, "change_eV": 0.005}, {"band": "valence", "at": "K", "from_the_edge_when_undoped_eV": 0.222, "change_eV": -0.005}], "impurity_bands_in_the_gap": [{"spin": "majority", "mean_eV": 0.13, "range_eV": [-0.04, 0.27], "filled_percent": 100, "on_the_dopant_percent": 6, "on_its_neighbours_percent": 73, "can_hold_electrons": 1}], "energies_looked_at_eV": [-1.1, 2.7], "notes": ["The cell's own gap is narrower than that between these edges, since other states lie between them."]}, "agreement": "The methods agree on the number of free carriers. At the undoped lattice the gap widens in HSE06, r²SCAN, TASK and LAK."}, "run_times": ["PBEsol relaxation of a doped cell in VASP, 6 runs (72 atoms): 319 to 642 s each on 16 vCPUs (AMD EPYC, Intel Xeon).", "r²SCAN+rVV10 relaxation of a doped cell in VASP, 4 runs (24 to 72 atoms): 922 to 5,590 s each on 32 vCPUs (AMD EPYC).", "r²SCAN+rVV10 relaxation of a doped cell in VASP (24 atoms): 1,234 s on 16 vCPUs (AMD EPYC).", "r²SCAN+rVV10 stress of the doped cell in VASP (24 atoms): 1,308 s on 32 vCPUs (Intel Xeon).", "r²SCAN+rVV10 stress of the undoped cell in VASP (24 atoms): 241 s on 32 vCPUs (AMD EPYC).", "r²SCAN bands of the doped cell in VASP (24 atoms): 1,247 s on 32 vCPUs (AMD EPYC).", "r²SCAN bands of the undoped cell in VASP (24 atoms): 300 s on 16 vCPUs (Intel Xeon).", "TASK bands of the doped cell in VASP (24 atoms): 1,271 s on 32 vCPUs (AMD EPYC).", "TASK bands of the undoped cell in VASP (24 atoms): 340 s on 16 vCPUs (AMD EPYC).", "LAK bands of the doped cell in VASP (24 atoms): 1,094 s on 32 vCPUs (AMD EPYC).", "LAK bands of the undoped cell in VASP (24 atoms): 478 s on 16 vCPUs (Intel Xeon).", "HSE06 bands of the doped cell in VASP (24 atoms): 5,387 s on 32 vCPUs (AMD EPYC).", "HSE06 bands of the undoped cell in VASP (24 atoms): 1,985 s on 32 vCPUs (AMD EPYC)."]}